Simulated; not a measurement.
{"material": "amorphous Si₇₀La₂₅Mg₅ oxynitride with 51% N", "family": "silicate glasses and oxynitrides", "design": {"base": "Si", "second": "Mg", "second_percent": 5, "third": "La", "third_percent": 25, "fourth": null, "fourth_percent": 0, "nitrogen": 51}, "nominal_atomic_percent": {"La": 10.19, "Mg": 2.04, "N": 30.22, "O": 29.03, "Si": 28.52}, "method": "One cell of this glass, which learned potentials quenched from the melt and DFT then relaxed. One cell's values scatter about the glass's. Springs kept the hot anions from pairing. So fast a quench leaves more disorder than a real glass has, and the composition may really crystallise or unmix. VASP then calculated the cells in r²SCAN+rVV10 at one k-point, without spin. A cell counts as relaxed if no force is over 0.15 eV/Å. A learned potential proposes how the ions follow a strain or a field, and directions in which it slides are pinned. That can leave one cell's modulus a fifth too high. The moduli are Voigt's averages, an upper bound. Neighbours are counted within 1.32 times the cation's usual distance to its three nearest anions, and their means are over the cations. The mean bond length averages each kind of bond's median. The formation energy is from the elements' crystals and molecules, whose runs had their own cutoff and k-meshes, with no correction. The electrons' responses are plain r²SCAN's. The spectrum is of independent electrons on a finer mesh, with the empty bands raised by HSE06's shift. Tauc's line is fitted where α is 30,000 to 200,000 per cm, and no gap is given where it ends well below the cells' lowest transitions. The index is at 633 nm, from ε∞ in a finite field, with that spectrum's dispersion.", "check_against_measurements": {"summary": "Against measurements on dense films and bulk glasses of oxides and oxynitrides, this method's mean error, and its root-mean-square error in a change, were: density 1% low and 5% (45 cases); Young's modulus 18% low and 21% (29 cases); index 1% high and 3% (34 cases); dielectric constant κ 3% low and 37% (76 cases); Tauc gap 13% low and 23% (31 cases, and 1 with no value). Over amorphous materials of all sorts, they were 1% high and 2% for 50 bond lengths, and 1% high and 13% for 53 coordination numbers. No formation energy or thermal conductivity was compared.", "properties": {"density": {"bar": "met", "least_change_taken_as_resolved": "12%"}, "Young's modulus": {"bar": "missed, with an error in a change of 21% (23% among films), against a bar of 11% and 64% for predicting no change", "least_change_taken_as_resolved": "26%"}, "refractive index": {"bar": "missed, with an error in a change of 4.1% among films, against a bar of 3.5% and 19% for predicting no change", "least_change_taken_as_resolved": "7%"}, "dielectric constant κ": {"bar": "missed, with an error in a change of 37% (45% among films), against a bar of 15% and 90% for predicting no change", "least_change_taken_as_resolved": "45%"}, "Tauc gap": {"bar": "missed, with an error in a change of 23%, against a bar of 9% and 39% for predicting no change", "least_change_taken_as_resolved": "26%"}, "mean bond length": {"bar": "missed, with an error in a change of 2.7% among films, against a bar of 2% and 22% for predicting no change", "least_change_taken_as_resolved": "4%"}, "mean coordination number": {"bar": "missed, with an error in a change of 13% (15% among films), against a bar of 10% and 69% for predicting no change", "least_change_taken_as_resolved": "17%"}}}, "atoms_in_the_cell": {"La": 10, "Mg": 2, "N": 30, "O": 30, "Si": 29}, "density_g_per_cm3": 3.994, "youngs_modulus_gpa": 123.189, "mean_coordination": 4.878, "mean_bond_length_angstrom": 2.058, "formation_energy_ev_per_atom": -2.201, "bulk_modulus_gpa": 91.616, "shear_modulus_gpa": 48.276, "failures": [], "structure_from_the_learned_potential": {"cubic_cell_side_angstrom": 10.962, "positions_angstrom": {"La": [[9.132, 2.322, 9.122], [1.301, 5.888, 9.807], [3.523, 4.046, 3.39], [7.13, 2.561, 2.978], [4.223, 10.917, 2.08], [4.627, 3.714, 7.469], [1.288, 6.126, 6.144], [7.977, 9.21, 3.005], [8.549, 8.681, 9.77], [0.988, 9.785, 4.842]], "Mg": [[4.282, 9.199, 7.447], [5.488, 7.735, 10.924]], "N": [[5.872, 9.951, 3.98], [4.167, 7.999, 5.778], [5.091, 6.019, 4.074], [2.0, 3.735, 10.948], [9.832, 3.631, 3.873], [7.387, 7.449, 4.415], [8.571, 0.492, 10.561], [6.818, 6.442, 9.836], [0.598, 2.93, 2.277], [8.015, 7.209, 7.494], [1.039, 1.997, 6.992], [10.441, 7.454, 10.839], [2.221, 10.236, 7.547], [9.153, 5.711, 5.778], [5.568, 5.858, 7.134], [3.287, 10.492, 4.589], [5.88, 7.016, 1.911], [2.581, 1.987, 8.88], [1.591, 8.344, 1.515], [0.147, 5.855, 2.076], [1.566, 9.196, 10.152], [5.685, 10.602, 6.669], [5.285, 1.619, 4.489], [7.052, 1.906, 7.632], [0.04, 1.08, 4.414], [7.637, 4.94, 3.258], [9.234, 1.246, 2.251], [6.102, 1.324, 0.819], [10.488, 9.12, 8.382], [9.49, 8.732, 5.639]], "O": [[5.587, 8.272, 8.631], [3.894, 8.492, 3.128], [1.175, 7.537, 4.091], [2.954, 6.261, 2.42], [3.52, 5.126, 5.778], [10.483, 10.932, 6.573], [8.442, 4.71, 8.624], [7.114, 3.636, 10.548], [2.775, 1.997, 3.854], [10.351, 9.995, 0.955], [3.514, 1.556, 6.49], [2.665, 1.49, 0.687], [5.325, 3.634, 1.686], [1.354, 4.762, 4.147], [6.232, 0.001, 9.376], [8.208, 10.316, 7.764], [9.005, 5.25, 0.256], [6.899, 9.615, 0.594], [7.703, 0.866, 5.12], [4.624, 3.022, 10.122], [2.223, 4.465, 7.937], [0.064, 3.546, 9.045], [3.339, 7.043, 10.618], [9.458, 2.319, 6.556], [0.019, 1.519, 0.111], [4.103, 9.348, 0.444], [10.627, 6.02, 7.961], [8.762, 7.421, 1.896], [1.851, 7.627, 7.939], [7.551, 3.498, 5.392]], "Si": [[10.755, 1.462, 6.005], [1.242, 9.084, 8.446], [8.59, 4.592, 4.598], [0.208, 4.418, 3.064], [5.792, 2.918, 0.324], [4.679, 6.372, 5.738], [2.348, 0.936, 7.525], [4.411, 9.168, 4.569], [6.686, 6.324, 3.326], [3.678, 1.162, 4.879], [9.104, 5.822, 7.537], [6.387, 6.92, 8.2], [6.11, 0.222, 5.138], [4.44, 6.992, 2.776], [1.369, 3.106, 8.246], [10.371, 2.056, 3.227], [2.786, 8.465, 0.165], [7.865, 2.126, 6.196], [9.594, 9.661, 7.062], [1.195, 2.476, 0.801], [3.072, 2.553, 10.386], [7.766, 5.126, 10.142], [0.374, 8.808, 0.372], [9.755, 0.587, 0.793], [9.764, 6.476, 1.103], [8.423, 7.399, 5.709], [6.928, 0.145, 10.871], [1.442, 7.006, 2.582], [6.729, 0.206, 7.834]]}}, "structure_relaxed_by_dft": {"cubic_cell_side_angstrom": 10.943, "positions_angstrom": {"La": [[9.301, 2.225, 9.028], [1.261, 5.883, 9.795], [3.515, 4.015, 3.385], [7.172, 2.55, 2.992], [4.24, 10.862, 2.019], [4.639, 3.576, 7.313], [1.303, 6.079, 6.129], [7.97, 9.26, 3.05], [8.467, 8.662, 9.844], [0.98, 9.734, 5.0]], "Mg": [[4.266, 9.161, 7.449], [5.372, 7.522, 10.824]], "N": [[5.854, 9.996, 4.066], [4.166, 7.968, 5.769], [5.112, 6.0, 4.049], [2.105, 3.715, 10.929], [9.804, 3.594, 3.841], [7.392, 7.424, 4.37], [8.593, 0.568, 10.573], [6.829, 6.366, 9.8], [0.626, 2.934, 2.253], [7.994, 7.151, 7.461], [0.8, 1.942, 7.273], [10.422, 7.441, 10.788], [2.149, 10.245, 7.488], [9.168, 5.691, 5.75], [5.539, 5.791, 7.113], [3.249, 10.434, 4.558], [5.856, 6.947, 1.843], [2.703, 2.034, 8.789], [1.61, 8.297, 1.459], [0.131, 5.871, 2.076], [1.573, 9.171, 10.096], [5.548, 10.709, 6.771], [5.199, 1.726, 4.644], [7.088, 1.912, 7.681], [0.244, 1.172, 4.504], [7.666, 4.933, 3.212], [9.311, 1.133, 2.35], [6.127, 1.364, 0.921], [10.416, 9.188, 8.391], [9.446, 8.72, 5.643]], "O": [[5.575, 8.2, 8.624], [3.947, 8.466, 3.099], [1.164, 7.563, 4.077], [2.939, 6.24, 2.427], [3.522, 5.074, 5.711], [10.214, 0.048, 6.537], [8.472, 4.639, 8.598], [7.17, 3.601, 10.593], [2.927, 1.805, 3.398], [10.343, 9.959, 0.924], [3.123, 1.659, 6.244], [2.708, 1.42, 0.598], [5.328, 3.672, 1.72], [1.327, 4.744, 4.136], [6.223, 0.021, 9.467], [8.069, 10.212, 7.803], [9.031, 5.239, 0.252], [6.966, 9.707, 0.746], [7.625, 0.922, 5.147], [4.71, 2.994, 10.1], [2.197, 4.479, 7.888], [0.126, 3.638, 9.21], [3.335, 6.995, 10.544], [9.409, 2.467, 6.452], [0.079, 1.495, 0.13], [4.131, 9.286, 0.378], [10.62, 5.985, 7.931], [8.716, 7.474, 1.823], [1.778, 7.668, 7.836], [7.463, 3.551, 5.379]], "Si": [[10.681, 1.509, 6.043], [1.183, 9.102, 8.411], [8.583, 4.588, 4.576], [0.187, 4.41, 3.034], [5.822, 2.942, 0.368], [4.681, 6.333, 5.714], [2.246, 0.966, 7.499], [4.398, 9.143, 4.56], [6.693, 6.301, 3.261], [3.575, 1.145, 4.732], [9.094, 5.779, 7.51], [6.381, 6.843, 8.173], [6.013, 0.302, 5.221], [4.446, 6.951, 2.75], [1.379, 3.147, 8.335], [10.447, 2.025, 3.267], [2.795, 8.434, 0.114], [7.807, 2.193, 6.208], [9.474, 9.65, 7.073], [1.274, 2.465, 0.796], [3.155, 2.53, 10.339], [7.802, 5.062, 10.117], [0.387, 8.782, 0.336], [9.784, 0.587, 0.824], [9.737, 6.492, 1.092], [8.41, 7.362, 5.679], [6.965, 0.216, 10.936], [1.437, 7.003, 2.574], [6.67, 0.234, 7.909]]}}, "run_times": ["melt and quench on the learned potential PET-MAD-S 1.6 (with VASP's single points, to correct its pressure), 6 runs (98 to 103 atoms): 5,868 to 7,700 s each on 4 vCPUs (AMD EPYC).", "r²SCAN+rVV10 relaxation in VASP, 6 runs (98 to 103 atoms): 368 to 2,265 s each on 16 vCPUs (AMD EPYC, Intel Xeon).", "r²SCAN response to a field in VASP, 4 runs (98 to 103 atoms): 1,057 to 2,800 s each on 16 vCPUs (AMD EPYC).", "r²SCAN+rVV10 force constants in VASP, 4 runs (98 to 103 atoms): 508 to 730 s each on 16 vCPUs (AMD EPYC, Intel Xeon).", "r²SCAN+rVV10 elastic constants in VASP, 6 runs (98 to 103 atoms): 832 to 1,467 s each on 16 vCPUs (AMD EPYC, Intel Xeon).", "HSE06 levels in VASP, 4 runs (98 to 103 atoms): 196 to 281 s each on 16 vCPUs (AMD EPYC).", "r²SCAN optical spectrum in VASP, 4 runs (98 to 103 atoms): 460 to 1,094 s each on 16 vCPUs (AMD EPYC, Intel Xeon)."]}